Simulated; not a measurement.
{"formula": "Li2Ni3GaO8", "space_group": "C2/m", "property": "relaxed structure and formation energy", "method": {"name": "r²SCAN+U (U = 2.4 eV on Ni)", "program": "dft", "known_error": "On oxides and halides with a U in our tests, it missed measured formation enthalpies by 0.03 eV per atom and volumes by 1% on average. Its competing phases and elements may have used any of our builds. Put on one zero, their energies agreed within 0.13 meV per atom in nine of ten, but about one magnetic run in fifty ended in another state."}, "notes": ["A learned potential took the relaxation's first steps, and DFT finished it. No distortion of lower symmetry was looked for, except any that an order of spins or orbitals brings, so the crystal may be unstable against one.", "The hull is built from a list of measured and predicted phases of these elements, in the same method. Most of those were relaxed by a learned potential and then loosely by DFT, which in a few left the potential's cell as it was.", "The energies of the metals with a U, and of O₂, F₂ and Cl₂, each have a shift that is fitted to measured formation enthalpies.", "A label such as Ni1 counts that element's sites, in the structure's order.", "The formation energy is relative to bcc Li, Ni's fitted energy, α-Ga and O₂'s fitted energy.", "Our list of phases has no other structure of this formula, so none was compared.", "In our tests on oxides, the gap in r²SCAN with a U missed measured ones by 0.5 eV on average, and was about as often too wide as too narrow.", "r²SCAN+U can choose the wrong magnetic order, or give one to a crystal that really has none.", "With a U, an order of the d orbitals can distort a crystal far more than it really does."], "caution": "Some of these results are doubtful; see the notes after them.", "structure": {"cell": {"a": 9.987, "b": 5.606, "c": 5.686, "beta": 124.41}, "sites": [["Li", "4i", 0.3875, 0, 0.1284], ["Ni", "2a", 0, 0, 0], ["Ni", "4f", 0.25, 0.25, 0.5], ["Ga", "2c", 0, 0, 0.5], ["O", "4i", 0.241, 0, 0.7111], ["O", "4i", 0.2531, 0, 0.2855], ["O", "8j", 0.0233, 0.2278, 0.2639]], "relaxed_in": "r²SCAN+U (U = 2.4 eV on Ni)", "before_relaxation": {"source": "a calculated one, made by putting other elements into a structure from the Materials Project or the Crystallography Open Database and relaxing it with the learned potential PET-OMat", "space_group": "R-3m", "cell": {"a": 5.74, "c": 14.239}, "sites": [["Li", "6c", 0, 0, 0.3822], ["Ni", "9d", 0.5, 0, 0.5], ["Ga", "3a", 0, 0, 0], ["O", "6c", 0, 0, 0.2371], ["O", "18h", 0.151, 0.849, 0.0921]]}}, "values": {"formation_energy_eV_per_atom": -1.438, "energy_above_hull_meV_per_atom": 13, "band_gap_eV": 0.48, "gap_is_direct": false, "least_direct_gap_eV": 0.99, "density_g_per_cm3": 4.9, "volume_Å3_per_atom": 9.38, "magnetic_order": "ferromagnetic", "kind_of_order_is_decided_in_this_method": true, "net_moment_μB_per_formula_unit": 1.0, "dimensions_of_bonding": 3, "is_polar": false, "nearest_neighbours_Å": {"Ni–O": 1.87, "Li–O": 1.89, "Ga–O": 1.96}, "neighbours": {"Li": "4 O (2 at 1.89, 1 at 1.96 and 1 at 1.99 Å) [LiO₄ tetrahedron]", "Ni1": "6 O (4 at 1.88 and 2 at 2.09 Å) [NiO₆ octahedron, uneven bonds, angles 80 to 100°]", "Ni2": "6 O (4 at 1.87 and 2 at 1.88 Å) [NiO₆ octahedron, angles 83 to 97°]", "Ga": "6 O (4 at 1.96 and 2 at 1.99 Å) [GaO₆ octahedron, angles 81 to 99°]", "O1 and O3": "2 Ni at 1.87 to 1.88 Å, 1 Li at 1.89 to 1.96 Å and 1 Ga at 1.96 to 1.99 Å", "O2": "3 Ni (2 at 1.87 and 1 at 2.09 Å) and 1 Li at 1.99 Å"}, "shortest_distances_of_other_pairs_Å": {"Ni–Ni": 2.8, "Ni–Ga": 2.84, "Li–Ni": 3.25, "Li–Li": 3.3, "Li–Ga": 3.3}, "lowest_mixture_of_other_formulas": [{"formula": "LiNi2O4", "space_group": "P4_332", "share_of_atoms": 0.7, "formation_energy_eV_per_atom": -1.234, "structure_is_from": "the Materials Project"}, {"formula": "LiGaO2", "space_group": "Pna2_1", "share_of_atoms": 0.171, "formation_energy_eV_per_atom": -2.291, "structure_is_from": "the Materials Project"}, {"formula": "NiGa2O4", "space_group": "P4_122", "share_of_atoms": 0.1, "formation_energy_eV_per_atom": -1.951, "structure_is_from": "OQMD"}, {"formula": "O2", "share_of_atoms": 0.029}], "energy_above_that_mixture_meV_per_atom": 13}, "notes_on_the_results": {"notes": ["The crystal's relaxation began in space group R-3m with 14 atoms in the primitive cell, and didn't keep that symmetry.", "Through its 4 O, Li shares corners with 9 Ni and 3 Ga. Through its 6 O, each Ni shares edges with 4 Ni and 2 Ga, and corners with 6 Li. Through its 6 O, Ga shares edges with 6 Ni, and corners with 6 Li.", "Occupations of the d shells' natural orbitals, out of 1 for each spin, with U = 2.4 eV on Ni: Ni1, majority 1.00, 0.99 × 3, 0.59 and minority 1.00, 0.99 × 2, 0.37, 0.25; Ni2, 1.00 × 2, 0.99, 0.53 × 2 in both spins.", "The electrons with a U may settle in several states, and this is the lowest that a search found in this cell. The orbitals with a U have less symmetry than the starting structure, and the atoms were free to follow.", "The band gap is indirect, from Γ to the zone-boundary point k = (1, 0, 0). Both edges of the gap belong to the majority spin. The least direct gap within one spin lies at a point near k = (0.75, 0.33, −0.43). Here k is in the reciprocal axes of the conventional cell."]}, "run_times": {"relaxation_and_ground_state": ["The learned potential PET-OMat, first guess at the structure, which DFT may not use (14 atoms): 12 s on 4 vCPUs (AMD EPYC).", "r²SCAN+U single point, 32 runs: from 8 s (14 atoms, 5×5×5 k-mesh, light settings) to 65 s (28 atoms, 75 k-points, spin-polarised, light settings) on 4 vCPUs (Intel Xeon), summing to 13 min.", "r²SCAN+U single point, 25 runs (spin-polarised): from 8 s (28 atoms, 72 k-points, light settings) to 4.5 min (28 atoms, 512 k-points) on 16 vCPUs, summing to 22 min.", "r²SCAN+U search for the lowest filling of the orbitals, 4 runs (spin-polarised, light settings): from 21 s (14 atoms, 16 k-points) to 87 s (14 atoms, 3×3×3 k-mesh) on 4 vCPUs (Intel Xeon), summing to 3.5 min.", "r²SCAN+U relaxation, 8 runs (spin-polarised): from 16 s (14 atoms, 7×7×7 k-mesh, 5 steps) to 5.2 min (56 atoms, 256 k-points, 5 steps) on 16 vCPUs (Intel Xeon), summing to 20 min.", "r²SCAN+U single point, 2 runs (14 atoms, spin-polarised): 48 s (4×4×4 k-mesh) and 2.0 min (5×5×5 k-mesh, light settings) on 4 vCPUs (Intel Xeon).", "r²SCAN+U single point with band energies, 2 runs (14 atoms, 300 k-points, spin-polarised): 21 s (bands at 25 k-points) and 27 s (bands at 268 k-points) on 16 vCPUs (Intel Xeon).", "Together these used 13 vCPU-hours."]}}